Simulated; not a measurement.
{"formula": "FrNdZnSe3", "space_group": "Cmcm", "property": "relaxed structure and formation energy", "method": {"name": "r²SCAN+rVV10", "program": "our DFT code", "known_error": "On compounds with a large volume per atom in our tests, it missed measured formation enthalpies by 0.06 eV per atom and volumes by 1.7% on average."}, "notes": ["DFT took every step of the relaxation. No distortion of lower symmetry was looked for, except any that an order of spins or orbitals brings, so the crystal may be unstable against one.", "The values with spin–orbit coupling rest on a further run, with no atom moved. All the others leave it out.", "The hull is built from a list of measured and predicted phases of these elements, in the same method. Most of those were relaxed by a learned potential and then loosely by DFT, which in a few left the potential's cell as it was.", "A label such as Se1 counts that element's sites, in the structure's order.", "Our list of phases has no other structure of this formula, so none was compared.", "Nearly all the compounds of Fr from which the hull is built are copies of like elements' compounds, so a missing competing phase is likelier than usual.", "Nd is calculated as trivalent, with its 4f electrons held in the core, so their moment and levels are left out. Its PAW file is pslibrary's, regenerated with an added f projector that was set by agreement with VASP.", "Holding 4f in the core leaves false steps in formation energy from one lanthanide to the next. The energy above the hull mostly cancels these steps. A frozen 4f shell overstates the lanthanides' contraction. In our r²SCAN tests against measured cells, insulators' volumes were typically 2% too large with Pr or Nd and 1 to 2% too small with Dy to Tm, against 0.5% too large with Y, La or Lu.", "Francium has no stable isotope, so this crystal is radioactive.", "The gap in r²SCAN+rVV10 is usually too narrow, but the 4f levels that are left out, above all Pr's and Tb's, can really lie inside a wide gap, and make the real one narrower still.", "With spin–orbit coupling a gap in r²SCAN+rVV10 is usually too narrow, so it needn't be nearer the real one than the gap without.", "Its values with spin–orbit coupling are our DFT code's without it, plus the changes that VASP finds in r²SCAN, since our DFT code can't add it with our PAW files that hold 4f electrons in the core."], "values": {"formation_energy_eV_per_atom": -1.616, "energy_above_hull_meV_per_atom": 0, "band_gap_eV": 2.35, "gap_is_direct": true, "least_direct_gap_eV": 2.35, "density_g_per_cm3": 5.81, "volume_Å3_per_atom": 31.9, "magnetic_order_without_4f_moments": "none", "formation_energy_with_spin_orbit_eV_per_atom": -1.612, "band_gap_with_spin_orbit_eV": 2.23, "least_direct_gap_with_spin_orbit_eV": 2.23, "dimensions_of_bonding": 3, "is_polar": false, "nearest_neighbours_Å": {"Zn–Se": 2.43, "Nd–Se": 2.93, "Fr–Se": 3.68}, "neighbours": {"Fr": "8 Se (2 at 3.68, 4 at 3.73 and 2 at 4.03 Å)", "Nd": "6 Se (2 at 2.93 and 4 at 2.95 Å) [NdSe₆ octahedron]", "Zn": "4 Se (2 at 2.43 and 2 at 2.60 Å) [ZnSe₄ tetrahedron, angles 107 to 117°]", "Se1": "2 Zn at 2.60 Å (109° apart), 2 Nd at 2.93 Å and 2 Fr at 3.68 Å", "Se2": "1 Zn at 2.43 Å, 2 Nd at 2.95 Å and 3 Fr (2 at 3.73 and 1 at 4.03 Å)"}, "shortest_distances_of_other_pairs_Å": {"Nd–Zn": 3.58}, "lowest_mixture_of_other_formulas": [{"formula": "FrNdSe2", "space_group": "P6_3/mmc", "share_of_atoms": 0.667, "formation_energy_eV_per_atom": -1.989, "structure_is_by_analogy": true}, {"formula": "ZnSe", "space_group": "F-43m", "share_of_atoms": 0.333, "formation_energy_eV_per_atom": -0.828, "structure_is_from": "the Materials Project"}], "energy_above_that_mixture_meV_per_atom": -14}, "structure": {"cell": {"a": 4.237, "b": 16.081, "c": 11.236}, "sites": [["Fr", "4c", 0, 0.2605, 0.25], ["Nd", "4a", 0, 0, 0], ["Zn", "4c", 0, 0.5412, 0.25], ["Se", "4c", 0, 0.9479, 0.25], ["Se", "8f", 0, 0.3802, 0.5649]], "relaxed_in": "r²SCAN+rVV10", "before_relaxation": {"source": "a guess, made by putting other elements into another crystal's structure, with its cell estimated from like compounds, by learned potentials and a fit to DFT's volumes", "space_group": "Cmcm", "cell": {"a": 4.29, "b": 16.132, "c": 11.414}, "sites": [["Fr", "4c", 0, 0.2574, 0.25], ["Nd", "4a", 0, 0, 0], ["Zn", "4c", 0, 0.5357, 0.25], ["Se", "4c", 0, 0.9428, 0.25], ["Se", "8f", 0, 0.3829, 0.5671]]}}, "notes_on_the_results": {"notes": ["Through its 6 Se, Nd shares edges with 2 Nd and 4 Zn, and corners with 2 Nd (Nd–Se–Nd 147°). Through its 4 Se, Zn shares edges with 4 Nd, and corners with 2 Zn (Zn–Se–Zn 109°). That count leaves out Fr.", "The formation energy is relative to bcc Fr (a calculated form, as the solid has never been made), double hcp Nd, hcp Zn and trigonal Se.", "The relaxed crystal is itself among the listed phases, one built by analogy with a form of CsSmZnSe₃.", "No moments survive from a start with parallel spins.", "The band gap is direct, at Γ.", "In VASP's r²SCAN, the gap with spin–orbit coupling is 2.28 eV, against 2.40 eV without it. Its band edges weren't searched for again with spin–orbit coupling, so its gap with that may be too wide."]}, "run_times": {"relaxation_and_ground_state": ["Our DFT code, r²SCAN+rVV10 single point, 2 runs (12 atoms): 94 s (120 k-points) and 2.8 min (24 k-points, spin-polarised) on 4 vCPUs (Intel Xeon).", "Our DFT code, r²SCAN+rVV10 relaxation (12 atoms, 24 k-points, 7 steps): 4.1 min on 4 vCPUs (Intel Xeon).", "Our DFT code, r²SCAN+rVV10 single point with band energies (12 atoms, 24 k-points, bands at 49 k-points): 20 s on 16 vCPUs (Intel Xeon).", "Our DFT code, r²SCAN+rVV10 single point with band energies (12 atoms, 24 k-points, bands at 4 k-points): 53 s on 4 vCPUs (Intel Xeon)."]}}